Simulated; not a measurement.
{"formula": "CaFe2Al9", "space_group": "P6/mmm", "property": "magnetocrystalline anisotropy and orbital moments", "method": {"name": "r²SCAN with spin–orbit coupling, in the projected form, by second variation, summed by tetrahedra", "program": "dft", "known_error": "On 20 ferromagnetic metals in our tests, given their measured structures and orders, it had the measured easy direction for 16 and the anisotropy constant within a factor of two for 10, but another order can reverse its sign. r²SCAN has no unique form for spins that can tilt. On 60 random magnets with small cells, in the DFT code but with smearing, older PAW data and coarser k-meshes, the spin–orbit part in its multicollinear form, which we trust less, differed from the projected form's by a median of 21%, and had the other sign for 6. In the projected form, second variation came within 10% of self-consistent runs for 56 of the 58 of those that had both."}, "notes": ["The anisotropy is for 0 K, and includes the dipolar energy. We haven't tested the orbital moments against measurements.", "The remaining notes are on the crystal's structure and ground state.", "r²SCAN puts the magnetic metals Cr, Fe and Co too low in energy beside many of their compounds, so one that has been made can seem unstable, most of all where that element is among its competing phases.", "r²SCAN can give a metal moments that are too large, or that the real one lacks, and can choose the wrong order."], "structure": {"cell": {"a": 8.009, "c": 3.702}, "sites": [["Ca", "1a", 0, 0, 0], ["Fe", "2c", "1/3", "2/3", 0], ["Al", "3f", 0.5, 0, 0], ["Al", "6m", 0.2093, 0.4186, 0.5]], "relaxed_in": "r²SCAN", "starting_structure": "a calculated one from the Alexandria database"}, "values": {"anisotropy_constant_MJ_per_m3": 0.06, "anisotropy_energy_meV_per_magnetic_atom": 0.039, "easy_axis": "c", "direction_is_clear_of_the_k_point_error": true, "orbital_moments_μB": {"spins along c": {"Fe": 0.015}, "spins along a": {"Fe": 0.029}}}, "ground_state": {"method": "r²SCAN", "program": "dft", "energy_above_hull_meV_per_atom": 19, "magnetic_order": "antiferromagnetic"}, "notes_on_the_results": {"notes": ["In the calculated order, spins are parallel out to 3.70 Å, and opposed in all of the Fe–Fe pairs at 4.62 Å and in all at 5.92 Å. The real crystal's pattern can be another.", "Spin–orbit coupling is added to the collinear state by second variation. In r²SCAN the spin moments within atomic spheres are Fe ±1.03 μB.", "The easy axis is c. Spins at right angles to it, along a, cost 0.0385 meV per magnetic atom more, so K = 0.060 MJ/m³, to within about 0.023 from the k-points and how they are summed.", "In meV per magnetic atom, the energy along a less that along c is made of +0.0356 from spin–orbit coupling in second variation with smearing, −0.0014 from removing the smearing and +0.0044 from the dipolar fields between the atoms (without a sample's shape). Half the change in each element's spin–orbit energy is Ca +0.0004, Fe +0.0345, Al +0.0004. That splits what two elements cause together equally between them, and would add up to the first part if second order were exact.", "Orbital moments are means over a site's atoms, projected on orthogonalised (Löwdin) atomic orbitals, in second variation, and positive where parallel to the atom's spin.", "The dipolar part is summed over the spin density of the run without spin–orbit coupling. It leaves out each atom's field on itself, taking an atom to be all the points that lie nearest to it. With touching spheres as the atoms, it would be +0.0057 meV per magnetic atom, in place of +0.0044.", "In its projected form, r²SCAN sees the spin density only along the direction that is being tested, so a tilt of the spins away from that direction has no exchange field.", "The finest k-mesh has 2,000 points. The directions' energies are summed on it by tetrahedra, which have no smearing but converge more slowly with the k-mesh. The density, the spin and orbital moments and the elements' shares have a Gaussian smearing of 0.1 eV. The PAW data and the cutoff, of 561 eV, are the defaults of the DFT code."]}, "run_times": {"this_property": ["r²SCAN single point (12 atoms, 250 k-points, spin-polarised): 23 s on 4 vCPUs (Intel Xeon).", "NumPy and SciPy, dipolar sum over the spin density: 6 s on 4 vCPUs (Intel Xeon).", "r²SCAN single point with force-theorem magnetic anisotropy, continued from the converged state (12 atoms, 250 k-points, 2,000-point k-mesh for the non-self-consistent bands, spin-polarised): 2.5 min on 4 vCPUs (Intel Xeon).", "Together these used 12 vCPU-minutes."]}}